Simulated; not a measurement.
{"material": "A free film of polar orthorhombic (Pca2₁) Hf0.5Zr0.5O2 with (100) faces, 6 layers of cations thick, in a 1×2 cell, at its crystal's own lattice, bare, doped with 1 × (2 In for Hf and 1 O vacancy) in the cell", "series": ["A free film of polar orthorhombic (Pca2₁) Hf0.5Zr0.5O2 with (100) faces, 6 layers of cations thick, in a 1×2 cell, at its crystal's own lattice, bare, doped with 1 × (a dopant's neutral group) in the cell. What changes is the dopant.", "A free film of Hf0.5Zr0.5O2, 6 layers of cations thick, with 4 in each, at its crystal's own lattice, doped with 1 × (2 In for Hf and 1 O vacancy) in the cell. What changes is the phase and its face.", "A free film of a compound in the phase polar orthorhombic (Pca2₁) with (100) faces, 6 layers of cations thick, in a 1×2 cell, at its crystal's own lattice, bare, doped with 1 × (2 In for the host's cation and 1 O vacancy) in the cell. What changes is the compound."], "method": "Plane-wave PAW DFT in VASP 6.6.1, with static nuclei and a 600 eV cutoff, on a neutral periodic film of Zr12Hf10In2O47 with 14 Å of vacuum and a dipole correction. It was cut from the crystal's r²SCAN+rVV10 structure (indexed on a cell of 5.248, 5.039 and 5.061 Å at 90.0°, 90.2° and 90.0°), with a face of 5.039 × 10.123 Å at 90.0°. Hf and Zr fill alternate planes, which cross the film. Energies are on a 2×1 k-mesh that is shifted off Γ. Levels are on a 2×1 one with Γ, which can miss a band's edge, and so are HSE06's energies, as differences from r²SCAN+rVV10's. One-shot HSE06 is HSE06's energy and levels on r²SCAN+rVV10's orbitals, without self-consistency. There is no vibrational energy, substrate or electrode. The cell has 24 cation sites, 4 in each layer, so the dopants aren't dilute. At each depth the learned potential PET-MAD, with an electrostatic term of ours, searched their sites and surroundings, from the undoped film's r²SCAN+rVV10 structure. The dopants stay in the named layers of cations, or for an anion beside them, and anything that only balances their charge may lie about a layer further. The middle is only 2 layers under a face's, so it isn't the bulk. It is both central layers, which dopants may share, so the sign of the vacuum's step there can depend on which the search took. A dopant may also take a Zr's place, and that Zr then takes a nearby Hf's in its layer. r²SCAN+rVV10 relaxed the lowest few, with every atom free and steps from PET-MAD, and the other functionals' values are single points on the lowest that keeps the phase, or failing that the lowest. For the solution energy the undoped film takes up 2 cations of bixbyite In2O3 and gives off 2 cations of monoclinic HfO2. By our own mark, a doped film keeps its phase if the bonds of the half of its cations that lie furthest from the dopants are, as vectors, within 0.16 Å of the undoped film's on average.", "known_errors": ["r²SCAN+rVV10's segregation energies, against 4 estimated from annealed surfaces (Y in ZrO2 and Al2O3, Ca in MgO and Mg in Al2O3): 143% off on average (our mark is 50%), and 3 are too large in size; 4 of 4 have the right sign. This missed our marks. Their trends across dopants, and the solution energies, are unchecked.", "The crystals' ionisation energies in HSE06, one-shot or self-consistent, against 9 from photoemission on oxides and GaN: 7% off on average (our mark is 10%), and 3 are too large in size; the changes between them are 71% off (mark 50%), and 24 of 27 go the right way. This missed our marks.", "A search with twice the effort, from another seed, found a lower form, by over 0.05 eV a cell, in 3 of 35 of the dopants' depths that keep their phase. The largest gain was 1.05 eV a cell, or 70% of their mean solution energy.", "In PBEsol, Quantum ESPRESSO's energies for each area differ from VASP's by 1.1% on average, in 82 of our bare films.", "On average over the 306 of our bare Hf0.5Zr0.5O2 films that had both, one-shot HSE06 differs from self-consistent HSE06 by 0.2% in the energy for each area, +0.05 eV (+0.6%) in the ionisation energy and +0.13 eV (+2.4%) in the gap.", "A dopant's own empty level may be further off. One-shot gaps are wider than self-consistent ones by 10% in TiO2, 32% in CeO2, and within 5% of them in our other compounds that had both.", "A doped film often has several nearly tied forms, and which is lowest can change the vacuum's step by 1 eV, or as much as its whole size."], "doubts": ["Some of these results are doubtful; see the notes after them."], "thickness_at_the_crystal's_density_nm": 1.57, "segregation_energy_eV_per_In": {"about": "The film's energy with the dopants there, over that with them in its middle.", "in the top layer": {"r²SCAN+rVV10": -0.634, "r²SCAN": -0.584, "PBEsol": -0.635, "LDA": -0.73, "one-shot HSE06": -0.618, "methods_agree_on_the_sign": "yes"}, "in the second layer": {"r²SCAN+rVV10": -0.092, "r²SCAN": -0.058, "PBEsol": -0.12, "LDA": -0.162, "one-shot HSE06": -0.09, "methods_agree_on_the_sign": "yes"}}, "about_the_edges": "Against the vacuum beside each face. The film's own edges are its last filled and first empty levels, wherever in the film they lie.", "the_undoped_film's_own_edges_eV": {"r²SCAN+rVV10": {"top": {"ionisation_energy": 7.39, "electron_affinity": 3.5}, "bottom": {"ionisation_energy": 7.58, "electron_affinity": 3.69}, "gap": 3.89}, "one-shot HSE06": {"top": {"ionisation_energy": 8.16, "electron_affinity": 3.04}, "bottom": {"ionisation_energy": 8.35, "electron_affinity": 3.23}, "gap": 5.12}}, "about_the_sites": "Coordinations are Hoppe's effective ones, with their weighted bond lengths, and charges are Bader's. A vacancy's place is the undoped film's O site that is left over when the others are paired with the doped film's anions. Those often move so that two or more sites share the vacancy, and another of them, a few Å away, could then as well have been given.", "with_the_dopants": {"in the top layer": {"search": "PET-MAD relaxed 881 starts, of which 60 left the phase, and r²SCAN+rVV10 relaxed 4. Of PET-MAD's starts, 13 came from the forms that like dopants or hosts take. The others ended -0.29 (out of the phase), +0.06 and +0.09 eV from this one.", "r²SCAN+rVV10_change_in_the_bonds_far_from_them_A": 0.01, "that_change_in_each_layer_from_the_top_A": [0.5, 0.14, 0.03, 0.01, 0.01, 0.0], "solution_energy_eV_per_In": {"r²SCAN+rVV10": 0.163, "r²SCAN": 0.197, "PBEsol": 0.11, "LDA": 0.009, "one-shot HSE06": 0.145, "methods_agree_on_the_sign": "too close to tell"}, "change_from_the_undoped_film_in_the_top's_vacuum_over_the_bottom's_eV": {"r²SCAN+rVV10": -0.17, "r²SCAN": -0.17, "PBEsol": -0.14, "LDA": -0.14}, "the_film's_own_edges_eV": {"r²SCAN+rVV10": {"top": {"ionisation_energy": 7.23, "electron_affinity": 4.41}, "bottom": {"ionisation_energy": 7.59, "electron_affinity": 4.77}, "gap": 2.82}, "one-shot HSE06": {"top": {"ionisation_energy": 8.0, "electron_affinity": 4.08}, "bottom": {"ionisation_energy": 8.36, "electron_affinity": 4.44}, "gap": 3.92}}, "r²SCAN+rVV10_sites": [{"what": "In", "depth_under_the_top_layer_A": 0.01, "coordination": 3.9, "bond_A": 2.039, "bader_charge_e": 1.86}, {"what": "In", "depth_under_the_top_layer_A": 0.15, "distances_to_those_before_A": [3.62], "coordination": 4.6, "bond_A": 2.09, "bader_charge_e": 1.9}, {"what": "O vacancy", "depth_under_the_top_layer_A": -1.1, "distances_to_those_before_A": [2.45, 2.57]}]}, "in the second layer": {"search": "PET-MAD relaxed 808 starts, of which 93 left the phase, and r²SCAN+rVV10 relaxed 4. Of PET-MAD's starts, 12 came from the forms that like dopants or hosts take. The others ended +0.06, +0.10 (out of the phase) and +0.42 eV from this one.", "r²SCAN+rVV10_change_in_the_bonds_far_from_them_A": 0.02, "that_change_in_each_layer_from_the_top_A": [0.56, 0.37, 0.11, 0.03, 0.02, 0.01], "solution_energy_eV_per_In": {"r²SCAN+rVV10": 0.705, "r²SCAN": 0.723, "PBEsol": 0.625, "LDA": 0.577, "one-shot HSE06": 0.672, "methods_agree_on_the_sign": "yes"}, "change_from_the_undoped_film_in_the_top's_vacuum_over_the_bottom's_eV": {"r²SCAN+rVV10": 0.19, "r²SCAN": 0.19, "PBEsol": 0.16, "LDA": 0.16}, "the_film's_own_edges_eV": {"r²SCAN+rVV10": {"top": {"ionisation_energy": 7.59, "electron_affinity": 4.01}, "bottom": {"ionisation_energy": 7.59, "electron_affinity": 4.01}, "gap": 3.57}, "one-shot HSE06": {"top": {"ionisation_energy": 8.36, "electron_affinity": 3.67}, "bottom": {"ionisation_energy": 8.36, "electron_affinity": 3.67}, "gap": 4.68}}, "r²SCAN+rVV10_sites": [{"what": "In", "depth_under_the_top_layer_A": 2.61, "coordination": 5.5, "bond_A": 2.166, "bader_charge_e": 1.96}, {"what": "In", "depth_under_the_top_layer_A": 2.69, "distances_to_those_before_A": [3.45], "coordination": 5.0, "bond_A": 2.087, "bader_charge_e": 1.96}, {"what": "O vacancy", "depth_under_the_top_layer_A": 1.45, "distances_to_those_before_A": [1.93, 2.28]}]}, "in the middle": {"search": "PET-MAD relaxed 847 starts, of which 349 left the phase, and r²SCAN+rVV10 relaxed 4. Of PET-MAD's starts, 13 came from the forms that like dopants or hosts take. The others ended -0.06 (out of the phase), +0.22 and +0.24 eV from this one.", "r²SCAN+rVV10_change_in_the_bonds_far_from_them_A": 0.13, "that_change_in_each_layer_from_the_top_A": [0.02, 0.03, 0.08, 0.34, 0.41, 0.35], "solution_energy_eV_per_In": {"r²SCAN+rVV10": 0.797, "r²SCAN": 0.781, "PBEsol": 0.745, "LDA": 0.739, "one-shot HSE06": 0.763, "methods_agree_on_the_sign": "yes"}, "change_from_the_undoped_film_in_the_top's_vacuum_over_the_bottom's_eV": {"r²SCAN+rVV10": 0.38, "r²SCAN": 0.38, "PBEsol": 0.33, "LDA": 0.33}, "the_film's_own_edges_eV": {"r²SCAN+rVV10": {"top": {"ionisation_energy": 7.65, "electron_affinity": 3.99}, "bottom": {"ionisation_energy": 7.47, "electron_affinity": 3.82}, "gap": 3.65}, "one-shot HSE06": {"top": {"ionisation_energy": 8.41, "electron_affinity": 3.63}, "bottom": {"ionisation_energy": 8.24, "electron_affinity": 3.46}, "gap": 4.78}}, "r²SCAN+rVV10_sites": [{"what": "In", "depth_under_the_top_layer_A": 7.92, "coordination": 5.5, "bond_A": 2.139, "bader_charge_e": 1.98}, {"what": "In", "depth_under_the_top_layer_A": 7.77, "distances_to_those_before_A": [3.65], "coordination": 5.6, "bond_A": 2.161, "bader_charge_e": 1.94}, {"what": "O vacancy", "depth_under_the_top_layer_A": 9.05, "distances_to_those_before_A": [2.28, 2.16]}]}}, "r²SCAN+rVV10_structure_with_the_dopants_in_the_top_layer": {"cell_A": [[5.039, 0.0, 0.0], [0.0, 10.123, 0.0], [0.0, 0.0, 29.3]], "fractional_positions": {"O": "0.0763 0.2425 0.7614; 0.4978 0.9908 0.7611; 0.9844 0.7685 0.7585; 0.8637 0.5245 0.7053; 0.9596 0.0148 0.6965; 0.5112 0.2358 0.6886; 0.4857 0.7452 0.6873; 0.4070 0.4964 0.6739; 0.4762 0.9897 0.6698; 0.9975 0.2541 0.6619; 0.9669 0.7577 0.6617; 0.0287 0.5227 0.6084; 0.0550 0.0251 0.6061; 0.5282 0.7326 0.5963; 0.5408 0.2341 0.5953; 0.5208 0.4852 0.5848; 0.5329 0.9851 0.5827; 0.0587 0.7799 0.5694; 0.0627 0.2781 0.5690; 0.9347 0.5345 0.5184; 0.9414 0.0319 0.5173; 0.4602 0.7333 0.5054; 0.4673 0.2343 0.5049; 0.4616 0.4856 0.4948; 0.4656 0.9857 0.4936; 0.9340 0.2832 0.4793; 0.9304 0.7822 0.4787; 0.0526 0.5340 0.4284; 0.0539 0.0341 0.4277; 0.5263 0.7358 0.4158; 0.5286 0.2360 0.4154; 0.5260 0.4872 0.4030; 0.5264 0.9873 0.4025; 0.0573 0.2813 0.3893; 0.0565 0.7814 0.3892; 0.9480 0.5279 0.3371; 0.9495 0.0274 0.3367; 0.4758 0.7355 0.3275; 0.4770 0.2356 0.3274; 0.4731 0.4863 0.3083; 0.4741 0.9864 0.3080; 0.9550 0.2693 0.2995; 0.9537 0.7695 0.2994; 0.9928 0.5007 0.2442; 0.9935 0.0009 0.2439; 0.4880 0.7324 0.2387; 0.4891 0.2329 0.2386", "Zr": "0.2712 0.1090 0.7252; 0.7290 0.8721 0.7239; 0.2622 0.8599 0.6292; 0.2692 0.3609 0.6288; 0.7376 0.3602 0.5396; 0.7347 0.8584 0.5388; 0.2605 0.3606 0.4492; 0.2578 0.8604 0.4490; 0.7365 0.3620 0.3590; 0.7360 0.8622 0.3589; 0.2508 0.3619 0.2693; 0.2501 0.8619 0.2692", "In": "0.8122 0.3350 0.7216; 0.1834 0.6404 0.7166", "Hf": "0.7099 0.6036 0.6421; 0.7428 0.1069 0.6379; 0.2562 0.6086 0.5504; 0.2652 0.1073 0.5486; 0.7268 0.6096 0.4596; 0.7312 0.1105 0.4592; 0.2589 0.6125 0.3690; 0.2598 0.1125 0.3687; 0.7349 0.6170 0.2768; 0.7359 0.1171 0.2766"}}, "notes_on_the_results": {"doubts": ["The film with the dopants in the top layer is only metastable. Another, in which the bonds far from them change by 0.44 Å, lies 0.29 eV a cell lower in r²SCAN+rVV10. No barrier towards the lower film was calculated, so this one may only rest on a shoulder on the way there.", "PET-MAD hasn't shown that the film with the dopants in the second layer returns to its phase with the host's own atoms put back, so its values may include a lasting rearrangement of the host.", "The film with the dopants in the middle is only metastable. Another, in which the bonds far from them change by 0.40 Å, lies 0.06 eV a cell lower in r²SCAN+rVV10. No barrier towards the lower film was calculated, so this one may only rest on a shoulder on the way there.", "With the dopants in the middle, the bonds of a face's layer change by 0.35 Å, though the film passes our mark, so the values that count from it include that rearrangement.", "The undoped film may have such a lower form too, whether or not its own record has found one, so this doesn't show that the dopants cause it."]}, "run_times": ["a crystal's r²SCAN+rVV10 relaxation in VASP, with steps from PET-MAD, 2 runs (12 atoms): 281 to 473 s each on 16 vCPUs (AMD EPYC, Intel Xeon).", "a search of the faces with the learned potential PET-MAD, 4 runs (36 to 72 atoms): 195 to 496 s each on 16 vCPUs (AMD EPYC, Intel Xeon).", "a film's r²SCAN+rVV10 relaxation in VASP, with steps from PET-MAD, 24 runs (36 to 72 atoms): 718 to 2,803 s each on 16 vCPUs (AMD EPYC, Intel Xeon).", "a search of the dopants' sites with the learned potential PET-MAD, 12 runs (71 atoms): 271 to 1,004 s each on 32 vCPUs (AMD EPYC, Intel Xeon).", "a search of the dopants' sites with the learned potential PET-MAD, 8 runs (71 atoms): 21 to 158 s each on 8 vCPUs (AMD EPYC, Intel Xeon).", "a film's single points in VASP, in r²SCAN+rVV10, r²SCAN, PBEsol and the LDA, with Bader's charges by critic2, 4 runs (71 to 72 atoms): 1,575 to 3,910 s each on 16 vCPUs (AMD EPYC, Intel Xeon).", "a film's one-shot HSE06 single point in VASP, after one in r²SCAN+rVV10, 4 runs (71 to 72 atoms): 1,021 to 1,888 s each on 16 vCPUs (AMD EPYC).", "a crystal's single points in VASP, in r²SCAN+rVV10, r²SCAN, PBEsol and the LDA, with Bader's charges by critic2 (24 atoms): 302 s on 8 vCPUs (AMD EPYC).", "a crystal's one-shot HSE06 single point in VASP, after one in r²SCAN+rVV10, 2 runs (24 to 40 atoms): 170 to 1,296 s each on 16 vCPUs (AMD EPYC).", "a crystal's r²SCAN+rVV10 relaxation in VASP, with steps from PET-MAD (40 atoms): 2,114 s on 32 vCPUs (Intel Xeon).", "a crystal's single points in VASP, in r²SCAN+rVV10, r²SCAN, PBEsol and the LDA, with Bader's charges by critic2 (40 atoms): 1,266 s on 32 vCPUs (AMD EPYC).", "a crystal's single points in VASP, in r²SCAN+rVV10, r²SCAN, PBEsol and the LDA, with Bader's charges by critic2 (12 atoms): 176 s on 16 vCPUs (AMD EPYC).", "a crystal's one-shot HSE06 single point in VASP, after one in r²SCAN+rVV10 (12 atoms): 135 s on 8 vCPUs (AMD EPYC)."]}